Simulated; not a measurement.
{"film": "NiSi", "face": "NiSi(111)", "precursor": "Ni(CH2CHCH2)2", "co_reactants": ["SiCl4", "H2"], "about": "A calculated cycle of thermal atomic layer deposition (ALD), in growth on one face of the film itself, so it says nothing of nucleation on another material. Its values are calculated, and use a measurement only where they say so. The precursor and the process may never have been tried, and volatility wasn't calculated. * marks an adsorbed species, (g) a gas and (s) a solid. Formulas show which atoms are joined, and no multiple bonds.", "caveat": "In rev-vdW-DF2's tests of this slab with Cl, CO and an adatom, a finer k-mesh than the energies' moved an energy of adsorption by up to 0.01 eV (0.8%), a wider cell (where the site was the same) by 0.009 eV (0.7%), and more held layers by 0.03 eV (2.3%), where the percentages are of those energies' mean size.", "series": ["Thermal ALD on NiSi(111) with SiCl4 and then H2, in which the metal's precursor changes", "Thermal ALD on NiSi(111) from Ni(CH2CHCH2)2, in which the co-reactant changes", "Thermal ALD from Ni(CH2CHCH2)2 and SiCl4 and then H2, in which the film or its face changes"], "conditions": "Ni(CH2CHCH2)2 at 10 Pa for 2 s, then SiCl4 at 100 Pa for 10 s, then H2 at 100 Pa for 10 s, each followed by 5 s in vacuum.", "method": {"slab": "The slab was cut from the crystal at rev-vdW-DF2's lattice (a = 5.156, b = 3.364, c = 5.600 Å), and is 8.2 Å thick, with its lowest 57% of atoms held and Ni and Si outermost. In rev-vdW-DF2 it had the lowest surface energy, by only 1 to 3%, of 39 endings of 9 low-index faces that aren't polar, each in its smallest cell, at chemical potentials midway between those of the film's equilibria with its two neighbouring solids.", "dft": "Plane-wave PAW DFT in our DFT code. Each adsorbed fragment and each step was calculated alone on a slab about 11 to 14 Å wide. Learned potentials proposed poses and paths, and rev-vdW-DF2 gave the structures and the adsorbates' harmonic vibrations. r²SCAN+rVV10, optB88-vdW and RPBE are single points on those. optB88-vdW is close kin to rev-vdW-DF2, so their agreement shows little. RPBE has no dispersion, and can leave a molecule unbound on those structures, which acts as a false barrier to its landing, so its kinetics means little for bulky precursors.", "network": "The steps were listed by rule: the loss of each ligand, the scissions of small fragments, chosen transfers of H and of ligands, and the ways to volatile products. A step outside that list may be faster. A metal complex or silane that any of our cycles doses is taken only in the pose in which it lands, even where a step makes it on the face. Some have a form that is lower by 0.2 to about 2 eV, so such a step can be far too slow. A larger ligand breaks down only by the one or two routes that a rough search with the learned potential PET-MAD found easiest, and takes H in one order. That choice matters: for one Ru precursor, adding other cycles' carbon fragments cut the growth 7 to 600 times, and the precursor's own deposition thousands of times.", "rates": "Harmonic transition-state theory, on the adsorbates' own modes less a saddle's lowest, with those under 50 cm⁻¹ raised to that, and ideal gases with their full entropy. There's no tunnelling, and equivalent paths count once. Diffusion and a molecule's landing in its adsorbed state are assumed to have no barrier. An atom joins or leaves a solid, with no barrier, as a bare adatom. On a flat face a lone one usually lies well above the solid, so the last ligand may leave more easily at a real step or island. A metal atom can also do so with one of the face's O, as at a kink, and in a further run with one halogen. Either can give etching, which may or may not be real. Where DFT's layers of a compound film's own elements, or of Al or Zn, gather into islands, atoms also pass straight between those and the solids, which can speed etching as well as growth, though a step's values are a lone adatom's. Other atoms first have to leave theirs.", "simulation": "Our own mean-field rate equations, with 15 sites a nm² and nothing fitted to measurements, ran from the clean face for up to 100 cycles. Residues can go on building up for thousands, so even a growth that isn't marked as still changing may later fall, or stop. By-products never return, one with a metal, Si or B but no C or H leaves no faster than its vapour pressure in that functional allows (where it isn't also a reactant, and the calculated solids and 100 Pa of O2 can make it up; RPBE's is often many powers of ten above the others', and can give false etching), and the face keeps its structure. In a cycle, residues stay on top and block the face, and a solid that their chemical potentials favour is only noted. The precursor was also run by itself, on the steps that all its cycles on this face share, and once more with its metal's carbides, nitrides, oxides and phosphides free to grow and one atomic layer of the film within reach. Any carbon of its own can also become graphite, with no barrier, in a third such run, and in no other. In those three its own O, and its N except on a nitride, are crowded as its other fragments are. No other solid has a surface of its own, so the model can miss the growth of an oxide that ends a real window. The cycles ended sooner only where they repeated exactly, or were very slow to integrate. Any others are marked as still changing if their deposit varied by over 5% plus 0.005 atoms a nm² in the last 30, unless they swing. A swing's mean can depend on the time steps. The metal and each calculated compound of the film's two elements can grow, with no barrier to nucleation or to mixing, though a bare metal atom reaches a compound only through its pure solid, and one atomic layer of the earlier film can react in each cycle, or in the whole of a reactant's run by itself. Many windows rest on that depth. Si or B that nothing takes up stays adsorbed, so its dose limits itself by assumption. Bare foreign adatoms that are under 1e-20 a site name no solid, unless the face also holds islands of them, or bare carbon chains.", "crowding": "A fragment's binding weakens as in DFT's layers of it, or of one with the same two or more atoms other than H, and steeply beyond the densest, which a small cell can make too sharp for a large ligand. Any other, and NH3, is raised by the layer's spreading pressure times its van der Waals footprint, and if it's volatile by at most its binding. Any attraction in DFT's layers is left out, unless single atoms gather into islands. A gas with a calculated vapour pressure counts as volatile above 1e-4 Pa, a sharp switch that can itself start or stop the growth. Only this cycle's own layers lend their curves, so another cycle on this face may crowd the same fragment differently. A molecule that may lie on top of the layer takes almost no room, so one that evaporates slowly can pile up past a layer. A metal complex's saddle is raised as its reactants are, and any other by the mean of its two sides. There are no hydrogen bonds between unlike species, so NH3 and H2O are hindered too much. In 5678 of our rev-vdW-DF2 calculations of a fragment or a saddle in a layer of another, made after this rule was chosen, the mean rise was 0.52 eV, and 0.80 eV by this rule, whose mean error was 0.50 eV (77% of the rises' mean size). 40% of those layers were of O, CO, Cl or F, and 75% on pure metals. A full layer can jam, since a step's products need their whole size in it, which can give a false lack of growth. Growth can be very sensitive to those sizes: making one residue 7% smaller cut one cycle's a hundredfold, and giving fragments that differ only in H their own sizes, in place of one, moved some onsets by over 200 K, in several functionals alike. The model also assumes that H crowds only H, that bare metal atoms crowd only each other, that a co-reactant's own O, N, halogen, Si, B, Al or Zn species crowd only each other (but for O beside a halide or oxide precursor), and that all the rest crowd each other. In DFT's layers those groups do crowd each other. The assumption stands in for a real layer's defects and for reactions on top of it, so the groups' amounts can add up to more than a real face holds. One further run has a single group. Where a layer was calculated in two cells, and its lone fragment binds more strongly in the wider one than in the narrower, that gain is left out, as is any smaller repulsion."}, "checks_against_measurements": ["This model missed our pass mark against published processes (70% of each outcome right, and temperatures within 50 K, better than guessing their median and 75% in order). So did an earlier version, whose cases guided its changes. It ran at its own doses, on flat faces, and is fitted to no case, but wasn't built blind to any. Growth counted, self-limited or not, at any temperature that the paper tried, unless one foreign solid stayed favoured. The figures are rev-vdW-DF2's. Its new cases are too few for a pass. Of 6 processes that grew the metal, it grew it in 3, but all of those are just old cases with one more dose. In 6 that grew an oxide or a nitride, it grew no metal, but nothing else either. For 7 precursors, its temperatures of decomposition were a mean 219 K from the published ones (42% of the absolute temperature; +162 K with its sign), or 120 K (23%; +40 K) if their carbon can become graphite, against 85 K for guessing their median. Many of the published ones are only upper bounds, and one is disputed. On the old cases, which are no test of the changes, it grew the metal in 19 of the 24 that did (RPBE in 4, and rev-vdW-DF2 in 2 if every adsorbate crowds every other), and wrongly in 3 of the 11 that didn't. It was off by 78 K (16%; +58 K) in 18 lowest reported temperatures of growth, against 47 K for guessing, and by 267 K (50%; +255 K) in 8 of decomposition, or 126 K (24%; +37 K) with graphite, against 86 K. Temperatures outside 50 to 650 °C count as those ends, and without graphite 9 of the 15 precursors didn't decompose below 650 °C. Most of the processes that grew the metal burn the ligands of Ru, Rh or Ir, and none confirms the model's growth from a chloride, or of a silicide or an aluminide.", "Against the tabulated enthalpies of 26 whole reactions of 12 precursors (halides, carbonyls and RuO₄), for each molecule of precursor, the mean absolute error was 1.57 eV (47% of the mean size) in rev-vdW-DF2, 1.59 (47%) in r²SCAN+rVV10, 1.94 (57%) in optB88-vdW and 1.76 (52%) in RPBE. Every one was too far uphill in every method, so the methods' spread doesn't show this error. VASP repeated three of them in all but RPBE, and was a further 0.05 to 0.36 eV uphill (2% to 13% of the error). In rev-vdW-DF2, 93 differences between them of over 0.3 eV (5.1 on average) were 15% off, and 95% had the right sign. So rev-vdW-DF2 missed our pass mark (0.5 eV and 15%). For 3 that burn two precursors' ligands, the mean absolute error was 5.53 eV (8.9% of the mean size) in rev-vdW-DF2, 4.46 (7.1%) in r²SCAN+rVV10, 5.67 (9.1%) in optB88-vdW and 4.88 (7.8%) in RPBE. So rev-vdW-DF2 missed our pass mark (the same).", "Against 15 barriers of small molecules on Ru, Rh, Ir and NiAl, derived from measurements (three are those of functionals that match molecular beams, one of them RPBE), the mean absolute error was 0.41 eV (46% of the mean size) in rev-vdW-DF2, 0.50 (55%) in r²SCAN+rVV10, 0.35 (39%) in optB88-vdW and 0.16 (18%) in RPBE. On average rev-vdW-DF2 put the 7 from the gas 0.56 eV (77%) too low, the 5 splittings on the surface 0.29 eV (31%) too low and the 3 recombinations 0.28 eV (22%) too high. In rev-vdW-DF2, 29 differences between them of over 0.2 eV (0.87 on average) were 58% off, and 86% had the right sign. So rev-vdW-DF2 missed our pass mark (0.2 eV and 25%, with differences under 50% off and 85% right in sign). RPBE met it. Trends between faces are barely tested. No measured case had a halogen, a precursor or a large ligand, or was on Mo or a silicide.", "Against 9 binding energies of H, O and small molecules on Ru, Rh and Ir, derived from measurements, the mean absolute error was 0.33 eV (29% of the mean size) in rev-vdW-DF2, 0.49 (43%) in r²SCAN+rVV10, 0.33 (29%) in optB88-vdW and 0.29 (25%) in RPBE. In rev-vdW-DF2, all of them were too strong. RPBE's error is mostly that of NH₃ and two alkanes, which it binds too weakly or not at all. In rev-vdW-DF2, 7 differences between them of over 0.2 eV (0.61 on average) were 25% off, and 100% had the right sign. So rev-vdW-DF2 missed our pass mark (0.2 eV and 25%, with differences under 50% off and 85% right in sign). Trends between faces are barely tested. No measured case had a halogen, a precursor or a large ligand, or was on Mo or a compound."], "this_network": {"fragments": 56, "steps": {"with a saddle": 78, "with an estimated top": 1, "dropped, since a fragment of theirs falls apart by itself": 1}, "layers": 13}, "how_steps_are_given": "Each functional's list is the reaction energy and the barrier (electronic, in eV), and log10 of the rate constant per second at 200, 300 and 400 °C. All are for the bare face, and count from reactants that lie apart, so crowding changes them. A rate is the constant times each reactant's coverage, and a landing's is for one site at its dose's pressure. The bonds and the prefactor are rev-vdW-DF2's, and the prefactor goes with the electronic barrier at 300 °C. The lists of fastest steps rank only scissions, chosen transfers and desorption, and not additions or most other reverse steps, which may be faster.", "cycle": {"simulation": "rev-vdW-DF2's at 300 °C", "outcome": "self-limited growth, off the film's composition, with solid C favoured; the precursor by itself deposits more if its residues can form Ni3C (which is unstable to its elements at 300 °C, and so stands for an impure film)", "its last cycle's balance for each Ni atom, to two figures, without traces but with side reactions, which an endless supply of gas can make huge": "Ni(CH2CHCH2)2(g) → Ni(s) + 1.3 CH3CHCH2(g) + 0.055 C2H4(g) + C2H2(g)", "route": "One closed route along that cycle's net flows, for one unit of Ni. Others run beside it, so its net reaction needn't be the balance. On balance this route takes up no SiCl4.", "net": {"reaction": "Ni(CH2CHCH2)2(g) + H2(g) → Ni(s) + 2 CH3CHCH2(g)", "electronic energy, and free energy at 200, 300 and 400 °C with each gas at 1 bar, in eV": {"rev-vdW-DF2": [-1.65, -1.72, -1.77, -1.82], "r²SCAN+rVV10": [-1.73, -1.8, -1.85, -1.9], "optB88-vdW": [-1.66, -1.73, -1.79, -1.83], "RPBE": [-1.68, -1.75, -1.8, -1.85]}, "agreement": "The functionals agree on the sign at 300 °C, where they differ by up to 0.08 eV, or 4% of its mean size.", "by_other_methods": {"about": "Enthalpy at 298 K, partly from measurement. The gases and the solid's free atoms are in each method, in Gaussians, with rev-vdW-DF2's vibrations. The atoms condense by their elements' measured enthalpies of sublimation (CRC Handbook, 2000), and a compound forms from its elements in rev-vdW-DF2. It has no spin–orbit coupling, whose lowering of a heavy atom would put deposition further downhill. No rate or simulation uses it. Against the tabulated enthalpies of 12 reductions of gaseous halides and oxides by H₂, the mean absolute error was 0.46 eV (20% of the mean size) in ωB97M-V, 0.55 (23%) in ωB97M(2) and 0.35 (15%) in CCSD(T). So ωB97M-V missed our pass mark (0.5 eV and 15%). On the 26 reactions by which the slabs' methods were checked, the mean absolute error was 0.72 eV (21% of the mean size) in ωB97M-V, 0.85 (25%) in ωB97M(2) and 0.32 (9.4%) in CCSD(T). On the 3 that burn ligands, the mean absolute error was 1.68 eV (2.7% of the mean size) in ωB97M-V, 1.68 (2.7%) in ωB97M(2) and 0.32 (2.1%) in CCSD(T) (on the 1 that gave a value). No scored case had Rh or Ir. The double hybrid ωB97M(2) can break down on Ni and Co complexes: it gives 4.0 eV for Ni(CO)4 → Ni + 4 CO, over twice CCSD(T)'s 1.9. No scored case had Co.", "enthalpy_at_25_°C_eV": {"CCSD(T)": -1.4, "ωB97M-V": -2.3, "ωB97M(2)": -0.5}}}, "doses": [{"dose": "Ni(CH2CHCH2)2", "sum": "Ni(s) + Ni(CH2CHCH2)2(g) → 2 Ni(CH2CHCH)* + H2(g)", "steps": [{"step": "Ni(CH2CHCH2)2(g) → Ni(CH2CHCH2)2*", "rev-vdW-DF2": [-3.2, 0.0, 3.8, 3.8, 3.8], "r²SCAN+rVV10": [-3.56, 0.0, 3.8, 3.8, 3.8], "optB88-vdW": [-3.25, 0.0, 3.8, 3.8, 3.8], "RPBE": [-1.78, 0.0, 3.8, 3.8, 3.8]}, {"step": "Ni(CH2CHCH2)2* → Ni(CH2CHCH2)* + CH2CHCH2*", "rev-vdW-DF2": [-1.67, 0.6, 6.6, 7.7, 8.4], "r²SCAN+rVV10": [-1.85, 0.63, 6.3, 7.4, 8.1], "optB88-vdW": [-1.61, 0.67, 5.8, 7.0, 7.8], "RPBE": [-1.55, 0.82, 4.3, 5.7, 6.7], "bonds_at_the_saddle": "Ni–C 2.45 Å", "log10_prefactor": 12.9}, {"step": "Ni(CH2CHCH2)* → Ni(CH2CHCH)* + H*", "times": "2", "rev-vdW-DF2": [-0.17, 1.23, 1.3, 3.3, 4.8], "r²SCAN+rVV10": [-0.31, 1.22, 1.5, 3.5, 4.9], "optB88-vdW": [-0.14, 1.3, 0.5, 2.7, 4.3], "RPBE": [-0.03, 1.38, -0.3, 2.1, 3.7], "bonds_at_the_saddle": "C–H 1.75 Å", "log10_prefactor": 14.2}, {"step": "2 H* → H2*", "rev-vdW-DF2": [1.15, 1.33, -0.4, 2.0, 3.7], "r²SCAN+rVV10": [1.43, 1.52, -2.3, 0.4, 2.3], "optB88-vdW": [1.15, 1.39, -1.0, 1.5, 3.2], "RPBE": [1.08, 1.35, -0.6, 1.8, 3.5], "bonds_at_the_saddle": "H–H 0.88 Å", "log10_prefactor": 13.7}, {"step": "H2* → H2(g)", "rev-vdW-DF2": [0.07, 0.07, 10.9, 10.9, 10.8], "r²SCAN+rVV10": [0.06, 0.06, 11.0, 11.0, 10.9], "optB88-vdW": [0.08, 0.08, 10.7, 10.7, 10.7], "RPBE": [-0.02, 0.0, 11.8, 11.6, 11.4], "log10_prefactor": 11.5}, {"step": "Ni(s) → Ni*", "reaction_energy_eV": {"rev-vdW-DF2": -0.51, "r²SCAN+rVV10": -0.51, "optB88-vdW": -0.49, "RPBE": -0.59}}, {"step": "Ni* + CH2CHCH2* → Ni(CH2CHCH2)*", "rev-vdW-DF2": [0.61, 1.51, -2.6, 0.3, 2.3], "r²SCAN+rVV10": [0.73, 1.65, -4.0, -0.9, 1.2], "optB88-vdW": [0.56, 1.52, -2.7, 0.2, 2.2], "RPBE": [0.5, 1.55, -3.0, -0.1, 2.0], "bonds_at_the_saddle": "Ni–C 3.09 Å", "log10_prefactor": 13.5}]}, {"dose": "H2", "sum": "2 Ni(CH2CHCH)* + 2 H2(g) → 2 Ni(s) + 2 CH3CHCH2(g)", "steps": [{"step": "H2(g) → H2*", "times": "2", "rev-vdW-DF2": [-0.07, 0.0, 5.8, 5.7, 5.7], "r²SCAN+rVV10": [-0.06, 0.0, 5.8, 5.7, 5.7], "optB88-vdW": [-0.08, 0.0, 5.8, 5.7, 5.7], "RPBE": [0.02, 0.02, 5.8, 5.7, 5.7]}, {"step": "H2* → 2 H*", "times": "2", "rev-vdW-DF2": [-1.15, 0.18, 7.8, 8.0, 8.2], "r²SCAN+rVV10": [-1.43, 0.09, 8.8, 8.9, 8.9], "optB88-vdW": [-1.15, 0.25, 7.1, 7.5, 7.7], "RPBE": [-1.08, 0.28, 6.8, 7.2, 7.5], "bonds_at_the_saddle": "H–H 0.88 Å", "log10_prefactor": 9.6}, {"step": "Ni(CH2CHCH)* + H* → Ni(CH2CHCH2)*", "times": "2", "rev-vdW-DF2": [0.17, 1.4, -1.0, 1.6, 3.4], "r²SCAN+rVV10": [0.31, 1.53, -2.3, 0.4, 2.4], "optB88-vdW": [0.14, 1.44, -1.4, 1.2, 3.1], "RPBE": [0.03, 1.41, -1.1, 1.5, 3.3], "bonds_at_the_saddle": "C–H 1.75 Å", "log10_prefactor": 13.9}, {"step": "Ni(CH2CHCH2)* + H* → Ni* + CH3CHCH2*", "times": "2", "note": "Its top is the highest of several saddles.", "rev-vdW-DF2": [-0.03, 1.32, 0.2, 2.6, 4.2], "r²SCAN+rVV10": [0.03, 1.5, -1.8, 1.0, 2.9], "optB88-vdW": [0.0, 1.33, 0.0, 2.4, 4.1], "RPBE": [-0.08, 1.19, 1.5, 3.7, 5.2], "bonds_at_the_saddle": "Ni–C 2.02 Å, C–H 1.61 Å", "log10_prefactor": 14.1}, {"step": "CH3CHCH2* → CH3CHCH2(g)", "times": "2", "rev-vdW-DF2": [1.69, 1.69, 0.8, 3.8, 5.9], "r²SCAN+rVV10": [1.93, 1.93, -1.8, 1.6, 4.0], "optB88-vdW": [1.69, 1.69, 0.8, 3.8, 5.9], "RPBE": [0.89, 0.89, 9.3, 10.8, 11.8], "log10_prefactor": 18.6}, {"step": "Ni* → Ni(s)", "times": "2", "reaction_energy_eV": {"rev-vdW-DF2": 0.51, "r²SCAN+rVV10": 0.51, "optB88-vdW": 0.49, "RPBE": 0.59}}]}]}, "competing_reactions": {"fastest_steps_of_each_reactant_and_ligand": {"Ni(CH2CHCH2)2*": [{"step": "Ni(CH2CHCH2)2* → Ni(CH2CHCH2)* + CH2CHCH2*", "values": "as above"}, {"step": "Ni(CH2CHCH2)2* → Ni(CH2CHCH2)(CH2CHCH)* + H*", "rev-vdW-DF2": [-0.7, 1.21, 1.9, 3.8, 5.2], "r²SCAN+rVV10": [-0.88, 1.24, 1.6, 3.6, 5.0], "optB88-vdW": [-0.68, 1.21, 1.9, 3.8, 5.2], "RPBE": [-0.64, 1.26, 1.4, 3.4, 4.9], "bonds_at_the_saddle": "C–H 1.66 Å", "log10_prefactor": 14.5}, {"step": "Ni(CH2CHCH2)2* + H* → Ni(CH2CHCH2)* + CH3CHCH2*", "rev-vdW-DF2": [-1.08, 1.5, -2.4, 0.4, 2.3], "r²SCAN+rVV10": [-1.1, 1.76, -5.1, -1.9, 0.4], "optB88-vdW": [-1.05, 1.55, -2.9, 0.0, 2.0], "RPBE": [-1.13, 1.68, -4.3, -1.2, 0.9], "bonds_at_the_saddle": "Ni–C 2.15 Å, C–H 1.85 Å", "log10_prefactor": 13.6}, {"step": "Ni(CH2CHCH2)2* → Ni(CH2CHCH2)2(g)", "rev-vdW-DF2": [3.2, 3.2, -15.1, -9.3, -5.3], "r²SCAN+rVV10": [3.56, 3.56, -18.9, -12.4, -7.9], "optB88-vdW": [3.25, 3.25, -15.6, -9.7, -5.6], "RPBE": [1.78, 1.78, 0.0, 3.2, 5.3], "log10_prefactor": 18.9}], "SiCl4*": [{"step": "SiCl4* → SiCl4(g)", "rev-vdW-DF2": [0.41, 0.41, 12.0, 12.5, 12.9], "r²SCAN+rVV10": [0.44, 0.44, 11.7, 12.3, 12.7], "optB88-vdW": [0.52, 0.52, 10.8, 11.5, 12.0], "RPBE": [-0.24, 0.0, 13.0, 13.1, 13.1], "log10_prefactor": 16.1}, {"step": "SiCl4* → SiCl3* + Cl*", "rev-vdW-DF2": [-1.53, 0.52, 6.9, 7.8, 8.5], "r²SCAN+rVV10": [-1.67, 0.6, 6.0, 7.1, 7.9], "optB88-vdW": [-1.53, 0.55, 6.6, 7.6, 8.3], "RPBE": [-1.28, 0.81, 3.9, 5.3, 6.4], "bonds_at_the_saddle": "Si–Cl 2.13 Å", "log10_prefactor": 12.4}], "H2*": [{"step": "H2* → H2(g)", "values": "as above"}, {"step": "H2* → 2 H*", "values": "as above"}], "CH2CHCH2*": [{"step": "CH2CHCH2* → CH2CHCH* + H*", "rev-vdW-DF2": [0.37, 1.31, 1.2, 3.3, 4.8], "r²SCAN+rVV10": [0.28, 1.34, 0.8, 3.0, 4.6], "optB88-vdW": [0.37, 1.38, 0.4, 2.6, 4.2], "RPBE": [0.34, 1.39, 0.3, 2.6, 4.2], "bonds_at_the_saddle": "C–H 1.76 Å", "log10_prefactor": 14.8}]}, "the_precursor_alone": {"about": "One dose and purge of the precursor on the clean face at 400 °C, in rev-vdW-DF2's simulation.", "gases_given_off_less_taken_up_per_nm2": {"C2H2(g)": 67, "H2(g)": 50, "Ni(CH2CHCH2)2(g)": -24, "CH3CHCH2(g)": 0.72, "CH3(g)": 0.027}, "left_on_each_nm2": {"Ni*": 7.8, "C2*": 3.5, "C*": 0.24}, "one_of_its_routes": "Ni(CH2CHCH2)2(g) → Ni* + 3 C2H2(g) + 2 H2(g)", "steps": [{"step": "Ni(CH2CHCH2)2(g) → Ni(CH2CHCH2)2*", "values": "as above"}, {"step": "Ni(CH2CHCH2)2* → Ni(CH2CHCH2)* + CH2CHCH2*", "values": "as above"}, {"step": "Ni(CH2CHCH2)* → Ni(CH2CHCH)* + H*", "values": "as above"}, {"step": "Ni(CH2CHCH)* → Ni* + CH2CHCH*", "rev-vdW-DF2": [-0.07, 0.68, 5.5, 6.7, 7.6], "r²SCAN+rVV10": [-0.13, 0.59, 6.4, 7.5, 8.3], "optB88-vdW": [-0.06, 0.73, 5.0, 6.3, 7.3], "RPBE": [-0.12, 0.74, 4.9, 6.2, 7.2], "bonds_at_the_saddle": "Ni–C 2.69 Å", "log10_prefactor": 12.8}, {"step": "CH2CHCH2* → CH2CHCH* + H*", "values": "as above"}, {"step": "CH2CHCH* → CHCHCH* + H*", "times": "2", "rev-vdW-DF2": [-0.31, 0.84, 5.8, 7.1, 8.0], "r²SCAN+rVV10": [-0.37, 0.89, 5.2, 6.6, 7.6], "optB88-vdW": [-0.37, 0.87, 5.4, 6.8, 7.7], "RPBE": [-0.31, 0.9, 5.1, 6.5, 7.5], "bonds_at_the_saddle": "C–H 1.58 Å", "log10_prefactor": 14.4}, {"step": "CHCHCH* → C2H2* + CH*", "times": "2", "rev-vdW-DF2": [0.18, 1.6, -3.5, -0.6, 1.4], "r²SCAN+rVV10": [0.06, 1.6, -3.4, -0.6, 1.4], "optB88-vdW": [0.27, 1.67, -4.2, -1.2, 0.9], "RPBE": [0.25, 1.78, -5.3, -2.2, 0.1], "bonds_at_the_saddle": "C–C 2.24 Å", "log10_prefactor": 13.5}, {"step": "2 CH* → C2H2*", "rev-vdW-DF2": [-0.19, 1.48, -3.1, -0.3, 1.6], "r²SCAN+rVV10": [-0.15, 1.59, -4.2, -1.2, 0.9], "optB88-vdW": [-0.2, 1.5, -3.3, -0.5, 1.5], "RPBE": [-0.3, 1.45, -2.7, 0.0, 1.9], "bonds_at_the_saddle": "C–C 2.11 Å", "log10_prefactor": 12.7}, {"step": "C2H2* → C2H2(g)", "times": "3", "rev-vdW-DF2": [2.81, 2.81, -11.8, -6.8, -3.2], "r²SCAN+rVV10": [3.17, 3.17, -15.7, -9.9, -5.9], "optB88-vdW": [2.72, 2.72, -10.8, -5.9, -2.5], "RPBE": [2.24, 2.24, -5.7, -1.7, 1.1], "log10_prefactor": 18.0}, {"step": "2 H* → H2*", "times": "2", "values": "as above"}, {"step": "H2* → H2(g)", "times": "2", "values": "as above"}]}, "by_thermodynamics": {"about": "Each reactant's most favourable overall reaction by itself or with the film, whatever its rate, among the calculated solids and this network's gases, by rev-vdW-DF2's free energy at 300 °C.", "Ni(CH2CHCH2)2": {"reaction": "13 NiSi(s) + Ni(CH2CHCH2)2(g) → 7 Ni2Si(s) + 6 SiC(s) + 5 H2(g)", "electronic energy, and free energy at 200, 300 and 400 °C with each gas at 1 bar, in eV": {"rev-vdW-DF2": [-2.92, -5.7, -6.09, -6.47], "r²SCAN+rVV10": [-3.6, -6.38, -6.77, -7.15], "optB88-vdW": [-3.31, -6.09, -6.49, -6.87], "RPBE": [-0.91, -3.69, -4.08, -4.46]}, "agreement": "The functionals agree on the sign at 300 °C, where they differ by up to 2.69 eV, or 46% of its mean size."}, "SiCl4": "none", "H2": "none"}, "decomposition_in_the_gas": {"method": "Single points in Gaussian bases in our DFT code, on PBE0-D3(BJ) structures, for the single steps that a search with the learned potential OrbMol-v2 found likeliest. Saddles have transition-state theory's rates, and bonds that break without one a ceiling, from rejoining at every collision. The rates are for 10 Pa of the vapour in 100 Pa of N2, and are forward ones alone, so less is lost where the products rejoin. Surfaces, chains and routes of several steps aren't counted, and can be far faster. Against 5 measured rates of silanes' and aluminium alkyls' eliminations at high pressure, the rates were off by a mean factor of 18.1 in ωB97M-V, 19.8 in PBE0-D3(BJ) and 86.0 in r²SCAN-D4. As free-energy barriers, in ωB97M-V, 8 differences between them of over 0.2 eV (0.68 on average) were 29% off, and 100% had the right sign. So ωB97M-V missed our pass mark (tenfold, with differences under 50% off and 85% right in sign). No transition metal's rate was checked, nor the slowing at low pressure. These rates aren't in the simulation.", "Ni(CH2CHCH2)2": {"fastest_at_400_°C": "Ni(CH2CHCH2)2 → Ni + CH2CHCH2CH2CHCH2", "doubts": ["Some of these results are doubtful; see the notes after them."], "log10 of a ceiling on the calculated channels' forward rate per second at 200, 300 and 400 °C": {"ωB97M-V": [-9.1, -4.5, -1.2], "PBE0-D3(BJ)": [-11.0, -6.0, -2.5], "r²SCAN-D4": [-18.6, -11.8, -7.0], "ωB97M(2)": [-25.7, -17.7, -12.1], "CCSD(T)": [-18.4, -12.1, -7.7]}, "notes_on_the_results": {"doubts": ["The fastest channel, Ni(CH2CHCH2)2 → Ni + CH2CHCH2CH2CHCH2, needs a change of spin, so its real rate may be lower by many powers of ten.", "ωB97M-V's energy of Ni(CH2CHCH2)2 → Ni + CH2CHCH2CH2CHCH2 is 84 kJ/mol below CCSD(T)'s 334 (both electronic), so the main value is unsure.", "The energy of Ni(CH2CHCH2)2 → Ni + CH2CHCH2CH2CHCH2 by ωB97M(2) lies 66 kJ/mol outside the other functionals' 250 to 357 (all electronic). Either side may be wrong."]}}, "SiCl4": {"fastest_at_400_°C": "SiCl4 → SiCl3 + Cl", "log10 of a ceiling on the calculated channels' forward rate per second at 200, 300 and 400 °C": {"ωB97M-V": [-33.7, -25.2, -19.3], "PBE0-D3(BJ)": [-31.8, -23.6, -18.0], "r²SCAN-D4": [-31.6, -23.5, -17.9], "ωB97M(2)": [-33.3, -24.9, -19.1], "CCSD(T)": [-32.7, -24.4, -18.6]}}, "H2": {"fastest_at_400_°C": "H2 → 2 H", "log10 of a ceiling on the calculated channels' forward rate per second at 200, 300 and 400 °C": {"ωB97M-V": [-39.8, -31.6, -25.8], "PBE0-D3(BJ)": [-38.0, -30.1, -24.5], "r²SCAN-D4": [-39.4, -31.3, -25.6], "ωB97M(2)": [-39.8, -31.6, -25.8], "CCSD(T)": [-40.2, -31.9, -26.1]}}}}, "simulated_growth": {"about": "Simulated every 25 °C. Growth is the metal's atoms a nm² in the last cycle, and counts from 0.15. It's unlimited, as in chemical vapour deposition, if it's over 30 or if a dose of the precursor by itself still deposits over a quarter as much after 200 to 1,900 s of it, on the shared steps, which lack any traps or routes that this cycle's add. That deposit may then still be changing, by tenfold or more. What one reactant deposits otherwise is named at about that share, and etching is a net loss of the metal. Such rates assume an endless supply of gas. Self-limited growth needn't be saturated, since the cycle may clear the residues that stop a reactant by itself. A window is where growth is self-limited, the metal's share of the deposit is within 9 at.% of the film's, the precursor doesn't go on depositing with its residues, and no foreign solid is named. One is named only if it's favoured at the end of every dose (in unlimited growth, of the precursor's), among the elements and the incomplete set of compounds, nearly all binary, that were calculated. The face also has to hold over one atom a nm² of each of its foreign elements, even if only in whole ligands, so a solid may be favoured within a window too. Of several, the one that gains most for each of its atoms is named, though another may be more stable. All four functionals put every checked deposition from a halide, a carbonyl or RuO4 too far uphill, by about half of its enthalpy's mean size, so a lack of growth, or etching, may be false even where they agree.", "doubt": "Any metal from the precursor by itself grows at this compound face's rates, though it would soon cover the face, so such growth may be false. The precursor's carbon has no sink in the model's main runs, so any that stays shuts the face, and limits the growth by assumption. A lack of deposition by the precursor alone, or a window's upper end, is therefore no sign that it's stable. In the other limit, if its carbon can also become graphite with no barrier, which may be too easy, the precursor alone first goes on depositing at 325 °C in rev-vdW-DF2. Only bare C atoms and chains become graphite, so any other fragments can jam the face, and delay that by over 100 K. At 275 °C in RPBE, where no growth is given, Ni starts to deposit within 200 more cycles, though perhaps not as the pure film. A functional was run so long at one temperature at most, so growth may start late at others too.", "rev-vdW-DF2": {"outcomes": {"50 °C": "no growth of NiSi", "75 to 225 °C": "no growth of NiSi, with solid C favoured", "250 to 275 °C": "self-limited growth, off the film's composition, with solid C favoured", "300 to 325 °C": "self-limited growth, off the film's composition, with solid C favoured; the precursor by itself deposits more if its residues can form Ni3C (which is unstable to its elements at 300 °C, and so stands for an impure film)", "350 to 650 °C": "unlimited growth, off the film's composition, with solid C favoured; the precursor by itself deposits more if its residues can form Ni3C (which is unstable to its elements at 300 °C, and so stands for an impure film)"}, "°C": [100, 150, 200, 250, 300, 350, 400], "Ni in a cycle": [0, 0, 0.1, 0.36, 1.1, 1.9, 4.5], "Si in a cycle": [0, 0, 0.017, 0, 0, 0, 0], "Ni from the precursor alone, with no sink for its carbon": [0, 0, 0, 0.03, 0.052, 0.97, 3.9], "the same if its residues can form solids": [0, 0, 0, 0.029, 0.52, 7.7, 51], "Ni from the precursor alone, if its residues can form solids, and its carbon graphite, with no barrier": [0, 0, 0, 0.029, 0.058, 1.5, 4.6], "still_changing_in_the_last_cycle": "200 °C", "earlier_cycles_that_did_grow_where_the_last_doesn't,_if_ten_or_more": {"200 °C": 38, "225 °C": 31}, "C left in broken ligands by its first dose": [11, 17, 19, 19, 16, 7.7, 7.3], "at_225_°C_where_the_cycles_give_no_growth": {"left_on_each_nm2": {"Ni*": 7.8, "NiCl*": 4.7, "Ni(CH2CHCH)*": 2.6, "H*": 0.58}, "most_limiting_step": "CH3CHCH2* → CH3CHCH2(g), in the dose and purge of H2. Its barrier on the bare face is 1.69 eV. Made ten times faster both ways, it raises the growth a few cycles later from 0.097 to 0.41, the most of 6 tried that pile up no residue. Over the last 20 of 200 more cycles the mean growth is 0.41 with that haste, and 0.096 without."}}, "r²SCAN+rVV10": {"outcomes": {"50 to 75 °C": "no growth of NiSi", "100 °C": "no growth of NiSi, with solid SiC favoured", "125 to 275 °C": "no growth of NiSi, with solid C favoured", "300 to 325 °C": "self-limited growth, off the film's composition, with solid C favoured", "350 °C": "unlimited growth, off the film's composition, with solid C favoured", "375 to 650 °C": "unlimited growth, off the film's composition, with solid C favoured; the precursor by itself deposits more if its residues can form Ni3C (which is unstable to its elements at 300 °C, and so stands for an impure film)"}, "°C": [100, 150, 200, 250, 300, 350, 400], "Ni in a cycle": [0, 0, 0, 0.057, 0.42, 1.7, 3.3], "Si in a cycle": [0, 0, 0, 0.023, 0, 0, 0], "Ni from the precursor alone, with no sink for its carbon": [0, 0, 0.0072, 0.023, 0.046, 0.8, 2.5], "the same if its residues can form solids": [0, 0, 0.0072, 0.023, 0.03, 0.88, 8.7], "Ni from the precursor alone, if its residues can form solids, and its carbon graphite, with no barrier": [0, 0, 0.0072, 0.023, 0.029, 0.9, 3.6], "earlier_cycles_that_did_grow_where_the_last_doesn't,_if_ten_or_more": {"275 °C": 29}, "C left in broken ligands by its first dose": [11, 16, 18, 19, 17, 8.3, 8.1], "at_275_°C_where_the_cycles_give_no_growth": {"left_on_each_nm2": {"Ni*": 7.8, "NiCl*": 4.7, "Ni(CH2CHCH)*": 2.6, "H*": 1.3}, "most_limiting_step": "CHCHCH* → C2H2* + CH*, in the dose and purge of Ni(CH2CHCH2)2. Its barrier on the bare face is 1.60 eV. Made ten times faster both ways, it raises the growth a few cycles later from 0.13 to 0.41, the most of 11 tried that pile up no residue. Over the last 20 of 200 more cycles the mean growth is 0.41 with that haste, and 0.12 without."}}, "optB88-vdW": {"outcomes": {"50 to 75 °C": "no growth of NiSi", "100 to 200 °C": "no growth of NiSi, with solid C favoured", "225 to 300 °C": "self-limited growth, off the film's composition, with solid C favoured", "325 °C": "self-limited growth, off the film's composition, with solid C favoured; the precursor by itself deposits more if its residues can form Ni3C (which is unstable to its elements at 300 °C, and so stands for an impure film)", "350 to 650 °C": "unlimited growth, off the film's composition, with solid C favoured; the precursor by itself deposits more if its residues can form Ni3C (which is unstable to its elements at 300 °C, and so stands for an impure film)"}, "°C": [100, 150, 200, 250, 300, 350, 400], "Ni in a cycle": [0, 0, 0, 0.5, 1.1, 2.1, 5.9], "Si in a cycle": [0, 0, 0, 0, 0, 0, 0], "Ni from the precursor alone, with no sink for its carbon": [0, 0, 0, 0.022, 0.091, 1.1, 4.9], "the same if its residues can form solids": [0, 0, 0, 0.019, 0.1, 5.2, 32], "Ni from the precursor alone, if its residues can form solids, and its carbon graphite, with no barrier": [0, 0, 0, 0.022, 0.092, 1.2, 6.2], "still_changing_in_the_last_cycle": "175 to 200 °C", "earlier_cycles_that_did_grow_where_the_last_doesn't,_if_ten_or_more": {"200 °C": 31}, "C left in broken ligands by its first dose": [11, 14, 19, 19, 16, 7.7, 7.0], "at_200_°C_where_the_cycles_give_no_growth": {"left_on_each_nm2": {"Ni*": 6.0, "NiCl*": 4.7, "H*": 2.4, "Ni(CH2CHCH)*": 1.7}, "most_limiting_step": "CH3CHCH2* → CH3CHCH2(g), in the dose and purge of H2. Its barrier on the bare face is 1.69 eV. Made ten times faster both ways, it raises the growth a few cycles later from 0.05 to 0.17, the most of 2 tried that pile up no residue. Over the last 20 of 200 more cycles the mean growth is 0.21 with that haste, and 0.092 without."}}, "RPBE": {"outcomes": {"50 to 100 °C": "no growth of NiSi", "125 to 275 °C": "no growth of NiSi, with solid C favoured", "300 to 375 °C": "self-limited growth, off the film's composition", "400 °C": "unlimited growth, off the film's composition, with solid C favoured; the precursor by itself deposits more if its residues can form Ni3C (which is unstable to its elements at 300 °C, and so stands for an impure film)", "425 to 475 °C": "unlimited growth, off the film's composition, with solid C favoured", "500 to 650 °C": "unlimited growth, off the film's composition, with solid C favoured; the precursor by itself deposits more if its residues can form Ni3C (which is unstable to its elements at 300 °C, and so stands for an impure film)"}, "°C": [100, 150, 200, 250, 300, 350, 400], "Ni in a cycle": [0, 0.006, 0.011, 0.016, 3.4, 3.2, 3.6], "Si in a cycle": [0, 0, 0, 0, 0, 0, 0], "Ni from the precursor alone, with no sink for its carbon": [0, 0, 0, 0, 0, 0.099, 1.4], "the same if its residues can form solids": [0, 0, 0, 0, 0, 0.11, 1.9], "Ni from the precursor alone, if its residues can form solids, and its carbon graphite, with no barrier": [0, 0, 0, 0, 0, 0.25, 3.7], "still_changing_in_the_last_cycle": "300 °C", "C left in broken ligands by its first dose": [2.5, 5.3, 9.2, 8.4, 8.1, 7.1, 1.7], "at_275_°C_where_the_cycles_give_no_growth": {"left_on_each_nm2": {"Si*": 2.6, "Ni*": 2.6, "CHCHCH*": 2.5, "H*": 0.083}, "Ni in a cycle, as the mean of the last 20 of 200 more": 3.4, "most_limiting_step": "None was confirmed. Making CHCHCH* → C2H2* + CH* ten times faster both ways raises the growth a few cycles later from 0.028 to 0.12, the most of 11 tried that pile up no residue, but that gain fades. Over the last 20 of 200 more cycles the mean growth is 3.4 with that haste, and 3.4 without. No other step was followed so long."}}, "rev-vdW-DF2, if every adsorbate crowds every other": {"50 to 100 °C": "no growth of NiSi", "125 to 350 °C": "no growth of NiSi, with solid C favoured", "375 °C": "self-limited growth, off the film's composition, with solid C favoured", "400 °C": "self-limited growth, off the film's composition", "425 to 650 °C": "unlimited growth, off the film's composition, with solid C favoured"}, "rev-vdW-DF2, if a metal atom can join or leave the film with one halogen, as at a kink": {"50 °C": "no growth of NiSi", "75 to 225 °C": "no growth of NiSi, with solid C favoured", "250 to 275 °C": "self-limited growth, off the film's composition, with solid C favoured", "300 to 325 °C": "self-limited growth, off the film's composition, with solid C favoured; the precursor by itself deposits more if its residues can form Ni3C (which is unstable to its elements at 300 °C, and so stands for an impure film)", "350 to 650 °C": "unlimited growth, off the film's composition, with solid C favoured; the precursor by itself deposits more if its residues can form Ni3C (which is unstable to its elements at 300 °C, and so stands for an impure film)"}}, "one_simulated_cycle": {"about": "Cycle 100 of rev-vdW-DF2's simulation at 300 °C, on each nm². Only the largest amounts are given.", "doses": [{"dose": "Ni(CH2CHCH2)2", "gases_given_off_less_taken_up": {"Ni(CH2CHCH2)2(g)": -1.1, "C2H2(g)": 0.85, "H2(g)": 0.61, "CH3CHCH2(g)": 0.025}, "left_after_its_purge": {"Ni*": 7.8, "NiCl*": 4.7, "Ni(CH2CHCH)*": 3.2, "C2*": 0.1, "CHCHCH*": 0.093, "C*": 0.069}, "change_in_solids": {"Ni(s)": -2.0}}, {"dose": "SiCl4", "gases_given_off_less_taken_up": {"H2(g)": 0.41, "C2H2(g)": 0.28}, "left_after_its_purge": {"Ni*": 7.8, "NiCl*": 4.7, "Ni(CH2CHCH)*": 2.4, "CHCHCH*": 0.67, "C*": 0.12, "C2*": 0.11}, "change_in_solids": {"Ni(s)": 0.79}}, {"dose": "H2", "gases_given_off_less_taken_up": {"CH3CHCH2(g)": 1.4, "H2(g)": -1.0, "C2H4(g)": 0.062}, "left_after_its_purge": {"Ni*": 7.8, "NiCl*": 4.7, "CHCHCH*": 1.1, "C2H2*": 0.58, "C*": 0.22, "CH*": 0.19}, "change_in_solids": {"Ni(s)": 2.4}}]}, "simulated_window_up_to_400_°C": {"rev-vdW-DF2": "none", "r²SCAN+rVV10": "none", "optB88-vdW": "none", "RPBE": "none", "agreement": "No functional has one.", "rev-vdW-DF2, if every adsorbate crowds every other": "none", "rev-vdW-DF2, if a metal atom can join or leave the film with one halogen, as at a kink": "none", "self-limited growth, without the window's other conditions": {"rev-vdW-DF2": "250 to 325 °C", "r²SCAN+rVV10": "300 to 325 °C", "optB88-vdW": "225 to 325 °C", "RPBE": "300 to 375 °C"}}}